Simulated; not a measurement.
{"formula": "K2LaPaSe4", "space_group": "P2/m", "property": "orbital make-up of the electronic states", "method": {"name": "r²SCAN+rVV10, with Löwdin's projections of the states", "program": "our DFT code", "known_error": "In our tests on 61 crystals, our DFT code and VASP agreed within 0.05 eV on a centre and 1 point on a share nine times in ten, but another choice of orbitals often changes a share by 10 to 60% of itself, and typically moves a centre by 0.1 eV, or by 0.3 for an early metal's d and 0.7 for a metal's p."}, "notes": ["Our DFT code projects the states on free atoms' orbitals, made orthogonal by Löwdin's method, and our own script averages over energy, so counts and shares are approximate.", "A shell's centre is the mean energy of the middle 80% of its filled states, over all its element's atoms, and its marks are the means around their 10% and 90% points. Its count includes its share of the bonds, so a formally empty shell has one too.", "Energies are from the Fermi level, and states are counted down to −12 eV, or −17 for K 3p, La 5d, Pa 6d and Se 4p. A shell may have gaps between its marks, so its centre is a mean and needn't be a level. Weight in a distant band can pull a mark far out, and the centre too.", "In reality the 5f states of Pa are much changed by spin–orbit coupling and by correlation, which are left out, so their figures are only a rough guide.", "Densities of states are of both spins, and are converged to about 5%, except beside narrow peaks and in dips. Those at the Fermi level are averaged over about 0.1 eV, so beside a steep edge they take in its tail.", "The empty d shell of K isn't projected on, though those of Ca, Sr and Ba are. So the other atoms' figures take in part of that weight, and can read up to about a fifth higher than they would beside one of those three.", "The rest of the states lies in shells that aren't named, such as most elements' outer s, or in no orbital, as between the atoms. Most metals' empty p shells aren't projected on, so their neighbours' counts and shares take in part of that weight.", "The d shells of La and Pa are wide enough to take in part of the neighbours' states, so their weight in the filled states and at the Fermi level can be too high.", "The f shell of La is empty in the free atom, so its count is mixed in from other states, and its weight in the filled states and at the Fermi level depends much on the projection.", "These states are calculated without spin–orbit coupling, which would split Se 4p.", "The remaining notes are on the crystal's structure and ground state.", "Few compounds of Pa have been made, so a missing competing phase is likelier than usual.", "A partly filled 5f shell has several states in r²SCAN, and a calculation can end in one that is up to 0.1 eV per atom above the lowest, with another gap and another ranking of the magnetic orders.", "r²SCAN puts the filled 5f levels of protactinium too high and the empty ones too low, which can close a gap, and then makes its magnetic order unreliable.", "r²SCAN+rVV10 can give a metal moments that are too large, or that the real one lacks, and can choose the wrong order."], "caution": "The crystal's structure or ground state is in some doubt; see the notes after the results.", "structure": {"cell": {"a": 7.504, "b": 4.299, "c": 7.989, "beta": 108.1}, "sites": [["K", "1a", 0, 0, 0], ["K", "1e", 0.5, 0.5, 0], ["La", "1f", 0, 0.5, 0.5], ["Pa", "1g", 0.5, 0, 0.5], ["Se", "2m", 0.2477, 0, 0.7179], ["Se", "2n", 0.2691, 0.5, 0.2852]], "relaxed_in": "r²SCAN+rVV10", "starting_structure": "a calculated one from the Alexandria database"}, "values": {"filled_shells": {"K 3p": {"electrons_per_atom": 6.0, "centre_eV": -15.36, "lower_mark_eV": -15.5, "upper_mark_eV": -15.1}, "La 5d": {"electrons_per_atom": 1.8, "centre_eV": null, "lower_mark_eV": null, "upper_mark_eV": -2.0}, "La 4f": {"electrons_per_atom": 0.2, "centre_eV": -3.14, "lower_mark_eV": -4.2, "upper_mark_eV": -1.1}, "Pa 6d": {"electrons_per_atom": 2.3, "centre_eV": null, "lower_mark_eV": null, "upper_mark_eV": -1.6}, "Pa 5f": {"electrons_per_atom": 1.9, "centre_eV": -0.83, "lower_mark_eV": -3.5, "upper_mark_eV": -0.1}, "Se 4p": {"electrons_per_atom": 4.7, "centre_eV": -3.79, "lower_mark_eV": -4.8, "upper_mark_eV": -3.0}}, "states_at_the_fermi_level_per_eV_per_atom": 0.34, "mean_states_per_eV_per_atom_in_ranges_from_the_fermi_level": {"−1.5 to 0 eV": 0.17, "−0.3 to 0 eV": 0.56, "0 to 0.3 eV": 0.32, "0 to 1.5 eV": 1.52}, "shares_at_the_fermi_level_percent": {"Pa 5f": 47, "Pa 6d": 26, "La 5d": 13, "Se 4p": 6, "La 4f": 2, "the rest": 7}, "states_at_the_fermi_level_per_eV_per_atom_of_its_element": {"La 5d": 0.35, "La 4f": 0.049, "Pa 6d": 0.72, "Pa 5f": 1.3, "Se 4p": 0.039}}, "ground_state": {"method": "r²SCAN+rVV10", "program": "our DFT code", "energy_above_hull_meV_per_atom": 31, "magnetic_order": "ferromagnetic", "kind_of_order_is_decided_in_this_method": false}, "notes_on_the_results": {"notes": ["Part of La 5d lies far down, among the s bands, which pull its lower mark down to −11.6 eV, and can pull its centre too, which comes out at −4.53 eV, so neither is given as a value.", "Part of Pa 6d lies far down, among the s bands, which pull its lower mark down to −13.1 eV, and can pull its centre too, which comes out at −4.93 eV, so neither is given as a value.", "Within 1.5 eV of the Fermi level the density of states, per eV and atom and averaged over about 0.1 eV, is highest (5.18) at +1.45 eV. Unaveraged, it is under 0.002, as in a gap or a very light band, from about −2.68 to −0.48 eV.", "The remaining notes are on the crystal's structure and ground state.", "The ground state's moments on protactinium are the spins alone, without the orbital moments that spin–orbit coupling brings. The real moments on protactinium, and their order, may be quite different, or they may vanish.", "The magnetic order is undecided, since the states that were compared may fill their orbitals differently.", "Spin–orbit coupling takes the ground state's density of states at the Fermi level from 0.34 to 0.49 per eV per atom."]}, "run_times": {"this_property": ["Our DFT code, r²SCAN+rVV10 single point with density of states (8 atoms, 200 k-points, 1,215-point k-mesh for the density of states, spin-polarised): 2.7 min on 16 vCPUs (Intel Xeon)."]}}